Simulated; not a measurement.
{"formula": "Sc4CoNi2Pd", "space_group": "R-3m", "property": "Bader charges", "method": {"name": "r²SCAN, with Bader's analysis of the density", "program": "our DFT code", "known_error": "In our tests on over 100 crystals, our DFT code's and VASP's mean charges of an element differed by 0.01 e in the median, and by about 0.3 e at most, in perchlorates, where our DFT code's match a calculation with all the electrons."}, "notes": ["A Bader charge is not an oxidation state: in a salt it's usually smaller, and in an alloy it also counts how the atoms share the space.", "Our own script averages the atoms' charges, and gives any maximum of the density on a bond between two like atoms of a non-metal or metalloid to those atoms.", "Electrons between the atoms, as in an electride, count as an atom's unless the density has a maximum there.", "The remaining notes are on the crystal's structure and ground state.", "r²SCAN puts the magnetic metals Cr, Fe and Co too low in energy beside many of their compounds, so one that has been made can seem unstable, most of all where that element is among its competing phases.", "r²SCAN can give a metal moments that are too large, or that the real one lacks, and can choose the wrong order."], "structure": {"cell": {"a": 4.513, "c": 22.099}, "sites": [["Sc", "6c", 0, 0, 0.1221], ["Sc", "6c", 0, 0, 0.3722], ["Co", "3a", 0, 0, 0], ["Ni", "6c", 0, 0, 0.2507], ["Pd", "3b", 0, 0, 0.5]], "relaxed_in": "r²SCAN", "starting_structure": "a calculated one from the Alexandria database"}, "values": {"mean_charges_e": {"Sc": 1.5, "Co": -1.42, "Ni": -1.43, "Pd": -1.73}, "mean_basin_volumes_Å3": {"Sc": 10.8, "Co": 20.7, "Ni": 20.6, "Pd": 24.7}}, "ground_state": {"method": "r²SCAN", "program": "our DFT code", "energy_above_hull_meV_per_atom": 25, "magnetic_order": "antiferromagnetic"}, "run_times": {"this_property": ["Our DFT code, r²SCAN single point with Bader charges (16 atoms, 432 k-points, spin-polarised): 41 s on 16 vCPUs (AMD EPYC)."]}}